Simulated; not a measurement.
{"formula": "NiCu3", "space_group": "P6_3/mmc", "property": "optical response and colour of a metal", "method": {"name": "r²SCAN", "program": "dft", "known_error": "In our tests on 21 metals, its reflectance near 633 nm missed the measured one by 4 percentage points in the median, but by 19 to 28 in copper, TiN and AuAl₂, and in an earlier test by 38 in VN."}, "notes": ["The spectrum is that of independent particles, without local fields or spin–orbit coupling. The free electrons' damping isn't calculated, but taken as 0.1 eV. The transitions between bands are smeared by 0.1 eV, and their lifetimes, which would smooth peaks and dips, are left out.", "A reflectance is a flat surface's at normal incidence, and the colour is that of its mirror reflection in daylight. They and ε are means over polarisations. The film is free-standing and has that mean ε, and the sunlight is AM1.5G. The sphere is far smaller than the wavelength, and a value for a range is a mean over photon energy.", "r²SCAN puts the filled d bands of Cu too high, so any transitions from them begin too low, in a true metal by some tenths of an eV.", "The lowest plasmon is taken as the first energy at which ε₁ rises through zero with an ε₂ under 2, or under 5 if that zero is sharp."], "structure": {"cell": {"a": 5.014, "c": 4.097}, "sites": [["Ni", "2c", "1/3", "2/3", 0.25], ["Cu", "6h", 0.8325, 0.665, 0.25]], "relaxed_in": "r²SCAN", "starting_structure": "a calculated one from the Alexandria database"}, "values": {"unscreened_plasma_energy_of_free_electrons_eV": 5.95, "polarisation_of_plasmon_and_onset": "none, as they are those of the mean ε", "lowest_plasmon_eV": null, "interband_onset_eV": null, "reflectance_percent": {"450 nm": 60, "550 nm": 62, "633 nm": 64, "650 nm": 65}, "permittivity_at_633_nm": {"ε1": -9.5, "ε2": 20}, "interband_ε2": {"0.5 eV": 20, "0.75 eV": 33, "1 eV": 34, "1.25 eV": 29, "1.5 eV": 25, "2 eV": 19, "3 eV": 9.9, "5 eV": 6.9}, "plasmonic_quality_−ε1/ε2_at_633_nm": 0.48, "colour_CIELAB": {"L*": 83, "a*": 0, "b*": 2, "C*": 2}, "sunlight_absorbed_by_an_opaque_piece_percent": 33, "daylight_through_a_10_nm_film_percent": 24, "width_of_hyperbolic_range_eV": 0.0, "absorption_of_a_small_sphere_in_water_um2_per_um3": {"400 to 700 nm": 18, "700 to 1350 nm": 4.6}, "mean_interband_ε2_from_800_to_2500_nm": 30}, "ground_state": {"method": "r²SCAN", "program": "dft", "energy_above_hull_meV_per_atom": 40, "magnetic_order": "none"}, "notes_on_the_results": {"notes": ["The DFT code found the electrons' ground state again for the spectrum, with its own PAW datasets, at the structure that an earlier build had relaxed. The spectrum's ε₁ includes, at each photon energy, the part from the empty bands above those that are summed, and from the atoms' cores where their datasets allow that.", "The free electrons' plasma energy is 5.95 eV (5.9 across c and 6.0 along c). The mean ε₁ first rises through zero at 4.77 eV, but with an ε₂ of 4.6 that is too damped to count as a plasmon. With such a loss a zero counts only if its width is under a fifth of its energy, and this one's width is 1.20 eV. The mean ε has no plasmon up to 24 eV.", "Up to 8 eV, the mean ε₂ of the transitions between bands has local peaks of 39 at 0.9 eV and 8.8 at 5.2 eV. It is already over 1 at 0.3 eV, the lowest energy that is looked at, so no onset is given.", "At 633 nm, depending on the polarisation, it reflects 65% across c and 62% along c, a contrast of 3 points.", "Between 0.5 and 5 eV, a small sphere of it in water absorbs with its most prominent peak at 4.44 eV, where its cross-section for each volume is 83 μm² per μm³ and ε is −1.9 + 5.2i for the polarisation that absorbs most. The sphere's plasmon needs ε₁ near −3.5 and a small ε₂.", "From 4.66 eV to 4.82 eV, ε₁ is negative for one polarisation and positive for another, and that is the widest of several such stretches. But to count as hyperbolic it has to be larger in size than ε₂ in both, and no such range is 0.05 eV wide. Within that stretch it comes nearest at 4.73 eV, where ε is −0.66 + 4.8i across c and 0.58 + 4.2i along c.", "The remaining notes are on the crystal's structure and ground state.", "Another structure of this formula, one built by analogy with a form of PdCu₃, in space group P4/mmm, lies 15 meV per atom below the crystal."]}, "run_times": {"this_property": ["r²SCAN single point with independent-particle optics (8 atoms, 891 k-points, 42 empty bands, k·p interpolation between the k-points): 43 s on 16 vCPUs (Intel Xeon)."]}}